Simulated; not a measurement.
{"material": "amorphous P₀.₉Mg₀.₁O₂.₃₅ on GaN", "family": "amorphous insulators on GaN and silicon carbide", "design": {"channel": "GaN", "host": "P", "guest": "Mg", "share": 0.1, "nitrogen": 0}, "what": "one periodic stack of amorphous P₀.₉Mg₀.₁O₂.₃₅ and GaN(0001), with two interfaces", "formula": "Ga120Mg3H18N120O87P30", "method": "Quenched from the melt with the learned potential PET-MAD, and partly relaxed in r²SCAN with the channel's inner planes held. The barriers use this stack's line-up, HSE06 edges for the channel, and dielectric-dependent PBE0 edges for the vibrating glass. The channel is two mirrored halves, whose backs are capped with hydrogen and face each other across a gap.", "check_against_measurements": {"summary": "Barriers for holes were compared with 18 photoemission values from three groups, mostly of simple oxides on GaN. A change of insulator within one group's values was 0.63 eV off, against 1.03 eV for predicting no change, but among the metal oxides alone it was hardly better than predicting no change. Barriers for electrons failed the same check (1.6 eV off, no better than no change), and oxynitrides, the interface's own dipole and the other properties are unchecked.", "properties": {"barrier for holes": {"bar": "missed, with an error in a change of 0.63 eV, where 0.5 was allowed and predicting no change gives 1.03", "least_change_taken_as_resolved": "0.65 eV"}}, "failed": {"barrier for electrons": "an error in a change of 1.63 eV, against a bar of 0.50 and 1.60 for predicting no change"}}, "known_limit": "Against 12 measured cases on GaN and SiC, ten of this method's conduction edges were within about 0.8 eV, as often high as low. MgO's was about 3 eV too low, and that of an oxide of Al and Ti 1.5 eV too high. So a change in the barrier for electrons between insulators was no better than predicting none.", "caveats": ["By our own rule, a cell is partly crystallised if its cations' strongest Bragg peak is over half a perfect crystal's. Glassy ones have 0.15 to 0.4 of it, and some lie between.", "The hybrid's gaps of these glasses can miss those of real films by about 2 eV either way. Silica's is 9.9 eV against a measured 8.9 (Afanas'ev and Stesmans, 2000), and MgO's barriers on GaN are 2.3 eV for holes and 0.1 for electrons, against a measured 1.2 and 2.8 (Supardan and colleagues, 2019)."], "quench_ps": 14.7, "partly_crystallised": false, "strongest_bragg_peak_of_the_cations": 0.249, "barriers_ev": {"electrons": null, "holes": null}, "r2scan_gap_at_one_k_point_ev": 0.053, "largest_force_left_ev_angstrom": 0.142, "structure_from_learned_potential": {"lattice_angstrom": [[9.567, 5.524, 0.0], [-9.567, 5.524, 0.0], [0.0, 0.0, 48.783]], "sites_fractional": [["Ga", 0.001, 0.4984, 0.5744], ["Ga", 0.1652, 0.831, 0.5739], ["Ga", 0.9952, 0.0035, 0.5751], ["Ga", 0.1709, 0.3352, 0.5738], ["Ga", 0.3341, 0.6682, 0.5745], ["Ga", 0.3384, 0.1716, 0.5753], ["Ga", 0.502, 0.4974, 0.5754], ["Ga", 0.6615, 0.8284, 0.5734], ["Ga", 0.502, 0.0022, 0.5737], ["Ga", 0.6623, 0.3349, 0.5741], ["Ga", 0.8365, 0.6695, 0.5739], ["Ga", 0.8317, 0.1727, 0.5756], ["N", 0.1653, 0.665, 0.5616], ["N", 0.3324, 0.9991, 0.5631], ["N", 0.1657, 0.1645, 0.5627], ["N", 0.3369, 0.5032, 0.5624], ["N", 0.498, 0.8347, 0.5612], ["N", 0.4987, 0.3336, 0.5596], ["N", 0.6691, 0.6653, 0.5617], ["N", 0.8276, 0.0018, 0.5631], ["N", 0.6668, 0.1692, 0.5617], ["N", 0.8355, 0.5015, 0.5625], ["N", 0.0017, 0.84, 0.5621], ["N", 0.0015, 0.3322, 0.5619], ["Ga", 0.1665, 0.6661, 0.5216], ["Ga", 0.3334, 0.0004, 0.5221], ["Ga", 0.167, 0.1661, 0.522], ["Ga", 0.3346, 0.5007, 0.522], ["Ga", 0.4994, 0.8334, 0.5213], ["Ga", 0.4998, 0.3336, 0.521], ["Ga", 0.6665, 0.6654, 0.5217], ["Ga", 0.8325, 0.0005, 0.522], ["Ga", 0.667, 0.1674, 0.5217], ["Ga", 0.8334, 0.4999, 0.5219], ["Ga", 0.0003, 0.8345, 0.5217], ["Ga", 0.0001, 0.333, 0.5217], ["N", 0.0, 0.5, 0.5088], ["N", 0.1667, 0.8333, 0.5088], ["N", 0.0, 0.0, 0.5088], ["N", 0.1667, 0.3333, 0.5088], ["N", 0.3333, 0.6667, 0.5088], ["N", 0.3333, 0.1667, 0.5088], ["N", 0.5, 0.5, 0.5088], ["N", 0.6667, 0.8333, 0.5088], ["N", 0.5, 0.0, 0.5088], ["N", 0.6667, 0.3333, 0.5088], ["N", 0.8333, 0.6667, 0.5088], ["N", 0.8333, 0.1667, 0.5088], ["Ga", 0.0, 0.5, 0.4687], ["Ga", 0.1667, 0.8333, 0.4687], ["Ga", 0.0, 0.0, 0.4687], ["Ga", 0.1667, 0.3333, 0.4687], ["Ga", 0.3333, 0.6667, 0.4687], ["Ga", 0.3333, 0.1667, 0.4687], ["Ga", 0.5, 0.5, 0.4687], ["Ga", 0.6667, 0.8333, 0.4687], ["Ga", 0.5, 0.0, 0.4687], ["Ga", 0.6667, 0.3333, 0.4687], ["Ga", 0.8333, 0.6667, 0.4687], ["Ga", 0.8333, 0.1667, 0.4687], ["N", 0.1667, 0.6667, 0.4555], ["N", 0.3333, 1.0, 0.4555], ["N", 0.1667, 0.1667, 0.4555], ["N", 0.3333, 0.5, 0.4555], ["N", 0.5, 0.8333, 0.4555], ["N", 0.5, 0.3333, 0.4555], ["N", 0.6667, 0.6667, 0.4555], ["N", 0.8333, 1.0, 0.4555], ["N", 0.6667, 0.1667, 0.4555], ["N", 0.8333, 0.5, 0.4555], ["N", 0.0, 0.8333, 0.4555], ["N", 1.0, 0.3333, 0.4555], ["Ga", 0.1667, 0.6667, 0.4154], ["Ga", 0.3333, 1.0, 0.4154], ["Ga", 0.1667, 0.1667, 0.4154], ["Ga", 0.3333, 0.5, 0.4154], ["Ga", 0.5, 0.8333, 0.4154], ["Ga", 0.5, 0.3333, 0.4154], ["Ga", 0.6667, 0.6667, 0.4154], ["Ga", 0.8333, 1.0, 0.4154], ["Ga", 0.6667, 0.1667, 0.4154], ["Ga", 0.8333, 0.5, 0.4154], ["Ga", 0.0, 0.8333, 0.4154], ["Ga", 1.0, 0.3333, 0.4154], ["N", 0.0, 0.5, 0.4023], ["N", 0.1667, 0.8333, 0.4023], ["N", 0.0, 0.0, 0.4023], ["N", 0.1667, 0.3333, 0.4023], ["N", 0.3333, 0.6667, 0.4023], ["N", 0.3333, 0.1667, 0.4023], ["N", 0.5, 0.5, 0.4023], ["N", 0.6667, 0.8333, 0.4023], ["N", 0.5, 0.0, 0.4023], ["N", 0.6667, 0.3333, 0.4023], ["N", 0.8333, 0.6667, 0.4023], ["N", 0.8333, 0.1667, 0.4023], ["Ga", 0.0, 0.5, 0.3622], ["Ga", 0.1667, 0.8333, 0.3622], ["Ga", 0.0, 0.0, 0.3622], ["Ga", 0.1667, 0.3333, 0.3622], ["Ga", 0.3333, 0.6667, 0.3622], ["Ga", 0.3333, 0.1667, 0.3622], ["Ga", 0.5, 0.5, 0.3622], ["Ga", 0.6667, 0.8333, 0.3622], ["Ga", 0.5, 0.0, 0.3622], ["Ga", 0.6667, 0.3333, 0.3622], ["Ga", 0.8333, 0.6667, 0.3622], ["Ga", 0.8333, 0.1667, 0.3622], ["N", 0.1667, 0.6667, 0.3491], ["N", 0.3333, 1.0, 0.3491], ["N", 0.1667, 0.1667, 0.3491], ["N", 0.3333, 0.5, 0.3491], ["N", 0.5, 0.8333, 0.3491], ["N", 0.5, 0.3333, 0.3491], ["N", 0.6667, 0.6667, 0.3491], ["N", 0.8333, 1.0, 0.3491], ["N", 0.6667, 0.1667, 0.3491], ["N", 0.8333, 0.5, 0.3491], ["N", 0.0, 0.8333, 0.3491], ["N", 1.0, 0.3333, 0.3491], ["H", 0.3333, 1.0, 0.3282], ["H", 0.1667, 0.1667, 0.3282], ["H", 0.3333, 0.5, 0.3282], ["H", 0.5, 0.8333, 0.3282], ["H", 0.6667, 0.6667, 0.3282], ["H", 0.6667, 0.1667, 0.3282], ["H", 0.8333, 0.5, 0.3282], ["H", 0.0, 0.8333, 0.3282], ["H", 1.0, 0.3333, 0.3282], ["Ga", 0.0025, 0.502, 0.9979], ["Ga", 0.1717, 0.8317, 0.0023], ["Ga", 0.001, 0.996, 0.0003], ["Ga", 0.1715, 0.3352, 0.0005], ["Ga", 0.3324, 0.6638, 0.0038], ["Ga", 0.3329, 0.1633, 0.0016], ["Ga", 0.5024, 0.4958, 0.0033], ["Ga", 0.6621, 0.8236, 0.9993], ["Ga", 0.4997, 0.9974, 0.0005], ["Ga", 0.6656, 0.3318, 0.9988], ["Ga", 0.8389, 0.6687, 0.0003], ["Ga", 0.8278, 0.1596, 0.9969], ["N", 0.1652, 0.6634, 0.0146], ["N", 0.3375, 0.0002, 0.0144], ["N", 0.1646, 0.165, 0.0126], ["N", 0.337, 0.4983, 0.0151], ["N", 0.5022, 0.832, 0.0133], ["N", 0.5012, 0.329, 0.0138], ["N", 0.6712, 0.6653, 0.0137], ["N", 0.8312, 0.9941, 0.0114], ["N", 0.668, 0.1668, 0.012], ["N", 0.8334, 0.4985, 0.0115], ["N", 0.004, 0.8328, 0.0138], ["N", 0.9973, 0.3292, 0.0101], ["Ga", 0.1656, 0.6659, 0.054], ["Ga", 0.3344, 0.0002, 0.0539], ["Ga", 0.1663, 0.1665, 0.0533], ["Ga", 0.3337, 0.4995, 0.0544], ["Ga", 0.501, 0.8338, 0.0536], ["Ga", 0.5008, 0.3324, 0.0537], ["Ga", 0.668, 0.6674, 0.0537], ["Ga", 0.8329, 0.9995, 0.0525], ["Ga", 0.6673, 0.1671, 0.0526], ["Ga", 0.8334, 0.4997, 0.0525], ["Ga", 0.0005, 0.8333, 0.0536], ["Ga", 0.9989, 0.3327, 0.0521], ["N", 0.0, 0.5, 0.0664], ["N", 0.1667, 0.8333, 0.0664], ["N", 0.0, 0.0, 0.0664], ["N", 0.1667, 0.3333, 0.0664], ["N", 0.3333, 0.6667, 0.0664], ["N", 0.3333, 0.1667, 0.0664], ["N", 0.5, 0.5, 0.0664], ["N", 0.6667, 0.8333, 0.0664], ["N", 0.5, 0.0, 0.0664], ["N", 0.6667, 0.3333, 0.0664], ["N", 0.8333, 0.6667, 0.0664], ["N", 0.8333, 0.1667, 0.0664], ["Ga", 0.0, 0.5, 0.1065], ["Ga", 0.1667, 0.8333, 0.1065], ["Ga", 0.0, 0.0, 0.1065], ["Ga", 0.1667, 0.3333, 0.1065], ["Ga", 0.3333, 0.6667, 0.1065], ["Ga", 0.3333, 0.1667, 0.1065], ["Ga", 0.5, 0.5, 0.1065], ["Ga", 0.6667, 0.8333, 0.1065], ["Ga", 0.5, 0.0, 0.1065], ["Ga", 0.6667, 0.3333, 0.1065], ["Ga", 0.8333, 0.6667, 0.1065], ["Ga", 0.8333, 0.1667, 0.1065], ["N", 0.1667, 0.6667, 0.1196], ["N", 0.3333, 1.0, 0.1196], ["N", 0.1667, 0.1667, 0.1196], ["N", 0.3333, 0.5, 0.1196], ["N", 0.5, 0.8333, 0.1196], ["N", 0.5, 0.3333, 0.1196], ["N", 0.6667, 0.6667, 0.1196], ["N", 0.8333, 1.0, 0.1196], ["N", 0.6667, 0.1667, 0.1196], ["N", 0.8333, 0.5, 0.1196], ["N", 0.0, 0.8333, 0.1196], ["N", 1.0, 0.3333, 0.1196], ["Ga", 0.1667, 0.6667, 0.1597], ["Ga", 0.3333, 1.0, 0.1597], ["Ga", 0.1667, 0.1667, 0.1597], ["Ga", 0.3333, 0.5, 0.1597], ["Ga", 0.5, 0.8333, 0.1597], ["Ga", 0.5, 0.3333, 0.1597], ["Ga", 0.6667, 0.6667, 0.1597], ["Ga", 0.8333, 1.0, 0.1597], ["Ga", 0.6667, 0.1667, 0.1597], ["Ga", 0.8333, 0.5, 0.1597], ["Ga", 0.0, 0.8333, 0.1597], ["Ga", 1.0, 0.3333, 0.1597], ["N", 0.0, 0.5, 0.1728], ["N", 0.1667, 0.8333, 0.1728], ["N", 0.0, 0.0, 0.1728], ["N", 0.1667, 0.3333, 0.1728], ["N", 0.3333, 0.6667, 0.1728], ["N", 0.3333, 0.1667, 0.1728], ["N", 0.5, 0.5, 0.1728], ["N", 0.6667, 0.8333, 0.1728], ["N", 0.5, 0.0, 0.1728], ["N", 0.6667, 0.3333, 0.1728], ["N", 0.8333, 0.6667, 0.1728], ["N", 0.8333, 0.1667, 0.1728], ["Ga", 0.0, 0.5, 0.213], ["Ga", 0.1667, 0.8333, 0.213], ["Ga", 0.0, 0.0, 0.213], ["Ga", 0.1667, 0.3333, 0.213], ["Ga", 0.3333, 0.6667, 0.213], ["Ga", 0.3333, 0.1667, 0.213], ["Ga", 0.5, 0.5, 0.213], ["Ga", 0.6667, 0.8333, 0.213], ["Ga", 0.5, 0.0, 0.213], ["Ga", 0.6667, 0.3333, 0.213], ["Ga", 0.8333, 0.6667, 0.213], ["Ga", 0.8333, 0.1667, 0.213], ["N", 0.1667, 0.6667, 0.2261], ["N", 0.3333, 1.0, 0.2261], ["N", 0.1667, 0.1667, 0.2261], ["N", 0.3333, 0.5, 0.2261], ["N", 0.5, 0.8333, 0.2261], ["N", 0.5, 0.3333, 0.2261], ["N", 0.6667, 0.6667, 0.2261], ["N", 0.8333, 1.0, 0.2261], ["N", 0.6667, 0.1667, 0.2261], ["N", 0.8333, 0.5, 0.2261], ["N", 0.0, 0.8333, 0.2261], ["N", 1.0, 0.3333, 0.2261], ["H", 0.3333, 1.0, 0.247], ["H", 0.1667, 0.1667, 0.247], ["H", 0.3333, 0.5, 0.247], ["H", 0.5, 0.8333, 0.247], ["H", 0.6667, 0.6667, 0.247], ["H", 0.6667, 0.1667, 0.247], ["H", 0.8333, 0.5, 0.247], ["H", 0.0, 0.8333, 0.247], ["H", 1.0, 0.3333, 0.247], ["P", 0.8535, 0.8942, 0.6969], ["P", 0.5323, 0.968, 0.6408], ["O", 0.6155, 0.9258, 0.9225], ["O", 0.3216, 0.9414, 0.7478], ["O", 0.5009, 0.462, 0.6119], ["O", 0.3381, 0.1741, 0.9647], ["O", 0.2307, 0.2042, 0.9201], ["O", 0.7051, 0.7215, 0.6503], ["O", 0.3116, 0.6421, 0.9666], ["O", 0.376, 0.6041, 0.8311], ["O", 0.6638, 0.3341, 0.9605], ["P", 0.5531, 0.6125, 0.9466], ["O", 0.8302, 0.2151, 0.6139], ["P", 0.9759, 0.6942, 0.6875], ["O", 0.1097, 0.74, 0.7], ["O", 0.5331, 0.4953, 0.9654], ["P", 0.6702, 0.9509, 0.8886], ["O", 0.5399, 0.1782, 0.7503], ["O", 0.5619, 0.9586, 0.7459], ["O", 0.2558, 0.7743, 0.9215], ["O", 0.8943, 0.4223, 0.849], ["O", 0.0337, 0.5682, 0.9624], ["P", 0.476, 0.0246, 0.741], ["O", 0.1363, 0.7908, 0.6121], ["O", 0.6362, 0.1538, 0.9261], ["P", 0.2366, 0.5717, 0.8467], ["O", 0.4818, 0.2629, 0.9232], ["Mg", 0.8582, 0.5093, 0.882], ["O", 0.9817, 0.6756, 0.6541], ["O", 0.2251, 0.3812, 0.9641], ["O", 0.3259, 0.3531, 0.8233], ["O", 0.7596, 0.0742, 0.9621], ["P", 0.8465, 0.3963, 0.6866], ["O", 0.3852, 0.8517, 0.6498], ["O", 0.6099, 0.2154, 0.8013], ["P", 0.3751, 0.4628, 0.8449], ["O", 0.8162, 0.062, 0.8884], ["O", 0.3052, 0.0199, 0.9246], ["P", 0.6335, 0.2949, 0.9303], ["O", 0.1601, 0.4946, 0.9273], ["O", 0.9422, 0.0095, 0.6136], ["O", 0.8614, 0.7102, 0.9621], ["O", 0.5109, 0.3291, 0.6544], ["O", 0.7365, 0.3943, 0.7634], ["O", 0.2386, 0.0813, 0.7194], ["O", 0.063, 0.8777, 0.7468], ["P", 0.0048, 0.4775, 0.9357], ["O", 0.5318, 0.0121, 0.612], ["O", 0.985, 0.5477, 0.9116], ["O", 0.3106, 0.6744, 0.6116], ["O", 0.6692, 0.7934, 0.8871], ["O", 0.3736, 0.1973, 0.6119], ["O", 0.1744, 0.3275, 0.6112], ["Mg", 0.7589, 0.004, 0.734], ["O", 0.9957, 0.4744, 0.6129], ["O", 0.209, 0.8727, 0.9662], ["P", 0.9231, 0.3451, 0.6308], ["O", 0.2418, 0.0948, 0.7716], ["O", 0.4961, 0.4977, 0.8622], ["O", 0.1106, 0.2797, 0.7802], ["P", 0.3192, 0.683, 0.6428], ["O", 0.7021, 0.8258, 0.7025], ["O", 0.5905, 0.7576, 0.6077], ["O", 0.7177, 0.3929, 0.9087], ["P", 0.506, 0.3325, 0.6246], ["O", 0.8915, 0.9726, 0.6655], ["O", 0.8473, 0.5382, 0.6913], ["O", 0.84, 0.3743, 0.6535], ["O", 0.9373, 0.0088, 0.7163], ["O", 0.503, 0.9807, 0.9624], ["O", 0.0595, 0.9146, 0.6423], ["O", 0.9648, 0.6005, 0.7507], ["O", 0.8503, 0.8487, 0.922], ["O", 0.9609, 0.3766, 0.7623], ["O", 0.1236, 0.1568, 0.6492], ["O", 0.815, 0.6696, 0.8844], ["P", 0.9567, 0.4213, 0.8224], ["O", 0.8782, 0.7089, 0.6117], ["P", 0.5872, 0.2814, 0.7775], ["O", 0.4827, 0.0553, 0.7074], ["O", 0.0576, 0.8333, 0.9271], ["P", 0.8983, 0.4767, 0.7674], ["P", 0.01, 0.7658, 0.6285], ["O", 0.853, 0.1184, 0.7669], ["P", 0.1679, 0.3174, 0.6422], ["O", 0.7266, 0.0883, 0.6993], ["Mg", 0.2934, 0.2744, 0.7872], ["P", 0.9464, 0.8418, 0.945], ["P", 0.9649, 0.2518, 0.7786], ["P", 0.2693, 0.516, 0.9484], ["O", 0.6429, 0.6142, 0.922], ["O", 0.6847, 0.2901, 0.6931], ["O", 0.4518, 0.669, 0.6509], ["P", 0.997, 0.014, 0.6423], ["O", 0.9497, 0.3765, 0.7008], ["O", 0.2156, 0.6742, 0.8611], ["O", 0.4964, 0.3458, 0.777], ["O", 0.1938, 0.6038, 0.6587], ["O", 0.9116, 0.3295, 0.9433], ["O", 0.4089, 0.5612, 0.9315], ["P", 0.2036, 0.0053, 0.7463], ["P", 0.3249, 0.1677, 0.9336], ["O", 0.6391, 0.3375, 0.6108], ["O", 0.551, 0.9273, 0.8721], ["P", 0.2156, 0.8645, 0.9351], ["O", 0.6108, 0.7506, 0.9617], ["O", 0.282, 0.4079, 0.6597], ["P", 0.6319, 0.0334, 0.944], ["O", 0.235, 0.4431, 0.8622], ["O", 0.9038, 0.7832, 0.691], ["O", 0.9175, 0.5, 0.8002], ["O", 0.1201, 0.4983, 0.8223], ["O", 0.0011, 0.9745, 0.9618], ["P", 0.7479, 0.7307, 0.9008], ["O", 0.021, 0.3123, 0.6485], ["P", 0.6222, 0.1274, 0.6917], ["O", 0.5752, 0.0946, 0.6602], ["O", 0.915, 0.2757, 0.8092], ["O", 0.6375, 0.9164, 0.6463], ["P", 0.6041, 0.7538, 0.6388]]}, "structure_after_r2scan": {"lattice_angstrom": [[9.567, 5.524, 0.0], [-9.567, 5.524, 0.0], [0.0, 0.0, 48.783]], "sites_fractional": [["Ga", 0.9993, 0.4994, 0.5746], ["Ga", 0.1631, 0.8315, 0.5743], ["Ga", 0.9933, 0.0045, 0.5753], ["Ga", 0.1689, 0.3359, 0.5742], ["Ga", 0.3324, 0.669, 0.5745], ["Ga", 0.3368, 0.1722, 0.5754], ["Ga", 0.5003, 0.4984, 0.5753], ["Ga", 0.6601, 0.8298, 0.5737], ["Ga", 0.5004, 0.0026, 0.574], ["Ga", 0.661, 0.3359, 0.5744], ["Ga", 0.8351, 0.671, 0.5743], ["Ga", 0.8306, 0.174, 0.5761], ["N", 0.1634, 0.6659, 0.5617], ["N", 0.3309, 0.9996, 0.5632], ["N", 0.1644, 0.1657, 0.5629], ["N", 0.335, 0.5037, 0.5624], ["N", 0.4966, 0.8354, 0.5612], ["N", 0.4974, 0.3344, 0.5597], ["N", 0.6677, 0.6667, 0.5619], ["N", 0.8262, 0.0031, 0.5631], ["N", 0.6656, 0.1701, 0.5619], ["N", 0.834, 0.503, 0.5626], ["N", 0.0004, 0.8412, 0.562], ["N", 0.0, 0.3333, 0.562], ["Ga", 0.1661, 0.6663, 0.5217], ["Ga", 0.3331, 0.0004, 0.5222], ["Ga", 0.1668, 0.1663, 0.5222], ["Ga", 0.3342, 0.5007, 0.522], ["Ga", 0.4992, 0.8336, 0.5214], ["Ga", 0.4998, 0.3336, 0.521], ["Ga", 0.6665, 0.6657, 0.5218], ["Ga", 0.8323, 0.0008, 0.5221], ["Ga", 0.6669, 0.1674, 0.5218], ["Ga", 0.8332, 0.5002, 0.522], ["Ga", 0.0002, 0.8347, 0.5217], ["Ga", 0.9999, 0.3331, 0.5218], ["N", 0.0, 0.5, 0.5088], ["N", 0.1667, 0.8333, 0.5088], ["N", 0.0, 0.0, 0.5088], ["N", 0.1667, 0.3333, 0.5088], ["N", 0.3333, 0.6667, 0.5088], ["N", 0.3333, 0.1667, 0.5088], ["N", 0.5, 0.5, 0.5088], ["N", 0.6667, 0.8333, 0.5088], ["N", 0.5, 0.0, 0.5088], ["N", 0.6667, 0.3333, 0.5088], ["N", 0.8333, 0.6667, 0.5088], ["N", 0.8333, 0.1667, 0.5088], ["Ga", 0.0, 0.5, 0.4687], ["Ga", 0.1667, 0.8333, 0.4687], ["Ga", 0.0, 0.0, 0.4687], ["Ga", 0.1667, 0.3333, 0.4687], ["Ga", 0.3333, 0.6667, 0.4687], ["Ga", 0.3333, 0.1667, 0.4687], ["Ga", 0.5, 0.5, 0.4687], ["Ga", 0.6667, 0.8333, 0.4687], ["Ga", 0.5, 0.0, 0.4687], ["Ga", 0.6667, 0.3333, 0.4687], ["Ga", 0.8333, 0.6667, 0.4687], ["Ga", 0.8333, 0.1667, 0.4687], ["N", 0.1667, 0.6667, 0.4555], ["N", 0.3333, 1.0, 0.4555], ["N", 0.1667, 0.1667, 0.4555], ["N", 0.3333, 0.5, 0.4555], ["N", 0.5, 0.8333, 0.4555], ["N", 0.5, 0.3333, 0.4555], ["N", 0.6667, 0.6667, 0.4555], ["N", 0.8333, 1.0, 0.4555], ["N", 0.6667, 0.1667, 0.4555], ["N", 0.8333, 0.5, 0.4555], ["N", 0.0, 0.8333, 0.4555], ["N", 1.0, 0.3333, 0.4555], ["Ga", 0.1667, 0.6667, 0.4154], ["Ga", 0.3333, 1.0, 0.4154], ["Ga", 0.1667, 0.1667, 0.4154], ["Ga", 0.3333, 0.5, 0.4154], ["Ga", 0.5, 0.8333, 0.4154], ["Ga", 0.5, 0.3333, 0.4154], ["Ga", 0.6667, 0.6667, 0.4154], ["Ga", 0.8333, 1.0, 0.4154], ["Ga", 0.6667, 0.1667, 0.4154], ["Ga", 0.8333, 0.5, 0.4154], ["Ga", 0.0, 0.8333, 0.4154], ["Ga", 1.0, 0.3333, 0.4154], ["N", 0.0, 0.5, 0.4023], ["N", 0.1667, 0.8333, 0.4023], ["N", 0.0, 0.0, 0.4023], ["N", 0.1667, 0.3333, 0.4023], ["N", 0.3333, 0.6667, 0.4023], ["N", 0.3333, 0.1667, 0.4023], ["N", 0.5, 0.5, 0.4023], ["N", 0.6667, 0.8333, 0.4023], ["N", 0.5, 0.0, 0.4023], ["N", 0.6667, 0.3333, 0.4023], ["N", 0.8333, 0.6667, 0.4023], ["N", 0.8333, 0.1667, 0.4023], ["Ga", 0.0, 0.5, 0.3622], ["Ga", 0.1667, 0.8333, 0.3622], ["Ga", 0.0, 0.0, 0.3622], ["Ga", 0.1667, 0.3333, 0.3622], ["Ga", 0.3333, 0.6667, 0.3622], ["Ga", 0.3333, 0.1667, 0.3622], ["Ga", 0.5, 0.5, 0.3622], ["Ga", 0.6667, 0.8333, 0.3622], ["Ga", 0.5, 0.0, 0.3622], ["Ga", 0.6667, 0.3333, 0.3622], ["Ga", 0.8333, 0.6667, 0.3622], ["Ga", 0.8333, 0.1667, 0.3622], ["N", 0.1667, 0.6667, 0.3491], ["N", 0.3333, 1.0, 0.3491], ["N", 0.1667, 0.1667, 0.3491], ["N", 0.3333, 0.5, 0.3491], ["N", 0.5, 0.8333, 0.3491], ["N", 0.5, 0.3333, 0.3491], ["N", 0.6667, 0.6667, 0.3491], ["N", 0.8333, 1.0, 0.3491], ["N", 0.6667, 0.1667, 0.3491], ["N", 0.8333, 0.5, 0.3491], ["N", 0.0, 0.8333, 0.3491], ["N", 1.0, 0.3333, 0.3491], ["H", 0.3333, 1.0, 0.3282], ["H", 0.1667, 0.1667, 0.3282], ["H", 0.3333, 0.5, 0.3282], ["H", 0.5, 0.8333, 0.3282], ["H", 0.6667, 0.6667, 0.3282], ["H", 0.6667, 0.1667, 0.3282], ["H", 0.8333, 0.5, 0.3282], ["H", 0.0, 0.8333, 0.3282], ["H", 1.0, 0.3333, 0.3282], ["Ga", 0.0012, 0.5006, 0.0004], ["Ga", 0.1704, 0.8334, 0.0025], ["Ga", 0.001, 0.997, 0.0001], ["Ga", 0.1703, 0.3349, 0.0023], ["Ga", 0.3308, 0.6639, 0.0034], ["Ga", 0.3321, 0.1641, 0.0017], ["Ga", 0.5029, 0.4986, 0.003], ["Ga", 0.6627, 0.8312, 0.9974], ["Ga", 0.4996, 0.9997, 0.9993], ["Ga", 0.6657, 0.3325, 0.9987], ["Ga", 0.8362, 0.6695, 0.0008], ["Ga", 0.835, 0.1667, 0.9926], ["N", 0.1649, 0.6652, 0.0148], ["N", 0.337, 0.0003, 0.0142], ["N", 0.1644, 0.1643, 0.0133], ["N", 0.3386, 0.501, 0.0154], ["N", 0.5006, 0.8334, 0.0124], ["N", 0.5006, 0.3302, 0.0135], ["N", 0.67, 0.67, 0.0133], ["N", 0.8335, 0.9996, 0.0104], ["N", 0.6708, 0.168, 0.0108], ["N", 0.8315, 0.4998, 0.0122], ["N", 0.003, 0.8335, 0.0139], ["N", 0.0002, 0.3319, 0.0126], ["Ga", 0.1656, 0.666, 0.0541], ["Ga", 0.3346, 0.0, 0.0537], ["Ga", 0.1658, 0.1659, 0.0535], ["Ga", 0.3339, 0.5, 0.0545], ["Ga", 0.5012, 0.8341, 0.053], ["Ga", 0.5007, 0.3325, 0.0535], ["Ga", 0.6677, 0.6684, 0.0533], ["Ga", 0.833, 0.0009, 0.0516], ["Ga", 0.6686, 0.1672, 0.0517], ["Ga", 0.8328, 0.4998, 0.0528], ["Ga", 0.0003, 0.8335, 0.0536], ["Ga", 0.9987, 0.3323, 0.0525], ["N", 0.0, 0.5, 0.0664], ["N", 0.1667, 0.8333, 0.0664], ["N", 0.0, 0.0, 0.0664], ["N", 0.1667, 0.3333, 0.0664], ["N", 0.3333, 0.6667, 0.0664], ["N", 0.3333, 0.1667, 0.0664], ["N", 0.5, 0.5, 0.0664], ["N", 0.6667, 0.8333, 0.0664], ["N", 0.5, 0.0, 0.0664], ["N", 0.6667, 0.3333, 0.0664], ["N", 0.8333, 0.6667, 0.0664], ["N", 0.8333, 0.1667, 0.0664], ["Ga", 0.0, 0.5, 0.1065], ["Ga", 0.1667, 0.8333, 0.1065], ["Ga", 0.0, 0.0, 0.1065], ["Ga", 0.1667, 0.3333, 0.1065], ["Ga", 0.3333, 0.6667, 0.1065], ["Ga", 0.3333, 0.1667, 0.1065], ["Ga", 0.5, 0.5, 0.1065], ["Ga", 0.6667, 0.8333, 0.1065], ["Ga", 0.5, 0.0, 0.1065], ["Ga", 0.6667, 0.3333, 0.1065], ["Ga", 0.8333, 0.6667, 0.1065], ["Ga", 0.8333, 0.1667, 0.1065], ["N", 0.1667, 0.6667, 0.1196], ["N", 0.3333, 1.0, 0.1196], ["N", 0.1667, 0.1667, 0.1196], ["N", 0.3333, 0.5, 0.1196], ["N", 0.5, 0.8333, 0.1196], ["N", 0.5, 0.3333, 0.1196], ["N", 0.6667, 0.6667, 0.1196], ["N", 0.8333, 1.0, 0.1196], ["N", 0.6667, 0.1667, 0.1196], ["N", 0.8333, 0.5, 0.1196], ["N", 0.0, 0.8333, 0.1196], ["N", 1.0, 0.3333, 0.1196], ["Ga", 0.1667, 0.6667, 0.1597], ["Ga", 0.3333, 1.0, 0.1597], ["Ga", 0.1667, 0.1667, 0.1597], ["Ga", 0.3333, 0.5, 0.1597], ["Ga", 0.5, 0.8333, 0.1597], ["Ga", 0.5, 0.3333, 0.1597], ["Ga", 0.6667, 0.6667, 0.1597], ["Ga", 0.8333, 1.0, 0.1597], ["Ga", 0.6667, 0.1667, 0.1597], ["Ga", 0.8333, 0.5, 0.1597], ["Ga", 0.0, 0.8333, 0.1597], ["Ga", 1.0, 0.3333, 0.1597], ["N", 0.0, 0.5, 0.1728], ["N", 0.1667, 0.8333, 0.1728], ["N", 0.0, 0.0, 0.1728], ["N", 0.1667, 0.3333, 0.1728], ["N", 0.3333, 0.6667, 0.1728], ["N", 0.3333, 0.1667, 0.1728], ["N", 0.5, 0.5, 0.1728], ["N", 0.6667, 0.8333, 0.1728], ["N", 0.5, 0.0, 0.1728], ["N", 0.6667, 0.3333, 0.1728], ["N", 0.8333, 0.6667, 0.1728], ["N", 0.8333, 0.1667, 0.1728], ["Ga", 0.0, 0.5, 0.213], ["Ga", 0.1667, 0.8333, 0.213], ["Ga", 0.0, 0.0, 0.213], ["Ga", 0.1667, 0.3333, 0.213], ["Ga", 0.3333, 0.6667, 0.213], ["Ga", 0.3333, 0.1667, 0.213], ["Ga", 0.5, 0.5, 0.213], ["Ga", 0.6667, 0.8333, 0.213], ["Ga", 0.5, 0.0, 0.213], ["Ga", 0.6667, 0.3333, 0.213], ["Ga", 0.8333, 0.6667, 0.213], ["Ga", 0.8333, 0.1667, 0.213], ["N", 0.1667, 0.6667, 0.2261], ["N", 0.3333, 1.0, 0.2261], ["N", 0.1667, 0.1667, 0.2261], ["N", 0.3333, 0.5, 0.2261], ["N", 0.5, 0.8333, 0.2261], ["N", 0.5, 0.3333, 0.2261], ["N", 0.6667, 0.6667, 0.2261], ["N", 0.8333, 1.0, 0.2261], ["N", 0.6667, 0.1667, 0.2261], ["N", 0.8333, 0.5, 0.2261], ["N", 0.0, 0.8333, 0.2261], ["N", 1.0, 0.3333, 0.2261], ["H", 0.3333, 1.0, 0.247], ["H", 0.1667, 0.1667, 0.247], ["H", 0.3333, 0.5, 0.247], ["H", 0.5, 0.8333, 0.247], ["H", 0.6667, 0.6667, 0.247], ["H", 0.6667, 0.1667, 0.247], ["H", 0.8333, 0.5, 0.247], ["H", 0.0, 0.8333, 0.247], ["H", 1.0, 0.3333, 0.247], ["P", 0.8452, 0.9008, 0.6976], ["P", 0.5212, 0.9724, 0.6414], ["O", 0.5769, 0.9096, 0.9206], ["O", 0.2994, 0.96, 0.7494], ["O", 0.4981, 0.4655, 0.6119], ["O", 0.3084, 0.1355, 0.9654], ["O", 0.2107, 0.1736, 0.9207], ["O", 0.6946, 0.7246, 0.651], ["O", 0.2887, 0.6219, 0.9669], ["O", 0.2848, 0.5993, 0.8445], ["O", 0.661, 0.3322, 0.9604], ["P", 0.5433, 0.6043, 0.9461], ["O", 0.8263, 0.2188, 0.6142], ["P", 0.9683, 0.7002, 0.6883], ["O", 0.1028, 0.7452, 0.7002], ["O", 0.5285, 0.4897, 0.9651], ["P", 0.6558, 0.9415, 0.8879], ["O", 0.5164, 0.1978, 0.7502], ["O", 0.5394, 0.9785, 0.7465], ["O", 0.2172, 0.7359, 0.9199], ["O", 0.8074, 0.3766, 0.8483], ["O", 0.9973, 0.5156, 0.9627], ["P", 0.451, 0.0425, 0.7418], ["O", 0.1303, 0.7943, 0.6125], ["O", 0.6448, 0.1569, 0.9271], ["P", 0.1292, 0.5145, 0.8545], ["O", 0.4621, 0.232, 0.9256], ["Mg", 0.856, 0.4837, 0.8849], ["O", 0.9726, 0.6803, 0.6545], ["O", 0.2363, 0.3699, 0.9663], ["O", 0.2872, 0.3858, 0.8224], ["O", 0.7176, 0.0288, 0.9634], ["P", 0.8359, 0.3995, 0.6867], ["O", 0.3733, 0.8542, 0.6496], ["O", 0.5849, 0.2501, 0.8006], ["P", 0.3075, 0.4581, 0.8492], ["O", 0.7987, 0.0547, 0.8922], ["O", 0.2861, 0.9893, 0.9247], ["P", 0.6208, 0.2881, 0.9305], ["O", 0.138, 0.4519, 0.9303], ["O", 0.9401, 0.0159, 0.6135], ["O", 0.8473, 0.702, 0.9626], ["O", 0.5084, 0.3335, 0.6544], ["O", 0.6967, 0.4284, 0.7621], ["O", 0.2201, 0.1032, 0.7213], ["O", 0.0379, 0.884, 0.7467], ["P", 0.98, 0.4014, 0.9421], ["O", 0.5249, 0.0157, 0.6123], ["O", 0.9072, 0.3982, 0.9168], ["O", 0.3054, 0.6801, 0.6113], ["O", 0.6643, 0.7882, 0.8861], ["O", 0.3713, 0.2008, 0.612], ["O", 0.1682, 0.3312, 0.6116], ["Mg", 0.7275, 0.9954, 0.7336], ["O", 0.9895, 0.4776, 0.613], ["O", 0.184, 0.8318, 0.9656], ["P", 0.9173, 0.3494, 0.6313], ["O", 0.2002, 0.103, 0.7732], ["O", 0.4198, 0.4878, 0.8683], ["O", 0.0642, 0.2958, 0.7796], ["P", 0.3104, 0.6866, 0.6425], ["O", 0.693, 0.8284, 0.7031], ["O", 0.5892, 0.7678, 0.6083], ["O", 0.6861, 0.3926, 0.9087], ["P", 0.5035, 0.3363, 0.6247], ["O", 0.8815, 0.9742, 0.6649], ["O", 0.8401, 0.543, 0.6917], ["O", 0.8326, 0.3787, 0.6534], ["O", 0.9253, 0.0209, 0.7158], ["O", 0.478, 0.9814, 0.961], ["O", 0.055, 0.9205, 0.6425], ["O", 0.9508, 0.589, 0.7518], ["O", 0.8362, 0.8416, 0.9227], ["O", 0.8635, 0.3314, 0.7612], ["O", 0.1165, 0.1612, 0.6499], ["O", 0.8119, 0.6625, 0.8857], ["P", 0.8804, 0.3869, 0.8224], ["O", 0.8739, 0.7167, 0.6119], ["P", 0.5514, 0.3052, 0.7763], ["O", 0.4612, 0.0713, 0.7074], ["O", 0.0367, 0.8138, 0.9269], ["P", 0.8522, 0.4676, 0.767], ["P", 0.0047, 0.7713, 0.629], ["O", 0.8215, 0.0925, 0.7674], ["P", 0.162, 0.3218, 0.6428], ["O", 0.6994, 0.086, 0.6997], ["Mg", 0.2496, 0.2872, 0.7867], ["P", 0.9322, 0.8322, 0.9451], ["P", 0.9107, 0.2358, 0.7781], ["P", 0.2613, 0.4967, 0.9498], ["O", 0.6303, 0.6082, 0.9211], ["O", 0.6732, 0.297, 0.6928], ["O", 0.4433, 0.674, 0.6508], ["P", 0.9906, 0.0185, 0.6426], ["O", 0.9363, 0.3756, 0.7009], ["O", 0.0624, 0.57, 0.8727], ["O", 0.4512, 0.3577, 0.7756], ["O", 0.184, 0.6052, 0.658], ["O", 0.9332, 0.2676, 0.9586], ["O", 0.3959, 0.5494, 0.9315], ["P", 0.171, 0.0189, 0.7469], ["P", 0.304, 0.1363, 0.9342], ["O", 0.6368, 0.3413, 0.611], ["O", 0.5473, 0.9201, 0.8686], ["P", 0.1901, 0.8336, 0.9344], ["O", 0.5941, 0.7408, 0.9611], ["O", 0.2783, 0.4124, 0.6598], ["P", 0.6061, 0.0168, 0.9431], ["O", 0.1473, 0.3882, 0.8644], ["O", 0.897, 0.7901, 0.6917], ["O", 0.8668, 0.4807, 0.7999], ["O", 0.0448, 0.4681, 0.8263], ["O", 0.995, 0.9653, 0.9618], ["P", 0.7405, 0.7244, 0.9004], ["O", 0.0158, 0.318, 0.6491], ["P", 0.6008, 0.1328, 0.6922], ["O", 0.5572, 0.098, 0.6604], ["O", 0.8518, 0.2475, 0.8085], ["O", 0.6266, 0.9214, 0.6475], ["P", 0.5971, 0.761, 0.6394]]}, "definitions": "The barrier for holes is the channel's valence edge less the insulator's, and that for electrons is the insulator's conduction edge less the channel's. By our own rule, the glass's valence edge passes over one filled level for every 20 anions, which in oxides usually puts it 0.2 to 0.7 eV under the highest, and with nitrogen can put it further. Its conduction edge passes over up to as many empty levels that are spread over fewer than ten atoms.", "notes_on_the_results": {"why_null": "Most of this design's stacks have no gap, so charge can cross their interfaces and pin the line-up. The mean barriers are left null, as are those of each stack with no gap."}, "run_times": ["r²SCAN and HSE06 on the channel's crystal (4 atoms): 11 s on 16 vCPUs (Intel Xeon).", "melt, quench and vibrations of the glass with PET-MAD, 6 runs (111 atoms): 1,354 to 2,381 s each on 4 vCPUs (AMD EPYC, Intel Xeon).", "r²SCAN relaxation of the glass in the DFT code, 6 runs (111 atoms): 363 to 863 s each on 16 vCPUs (AMD EPYC, Intel Xeon).", "levels of the glass in the DFT code, once with HSE06 and twice with dielectric-dependent PBE0, 6 runs (111 atoms): 276 to 502 s each on 16 vCPUs (AMD EPYC, Intel Xeon).", "melt and quench of the insulator on the channel with PET-MAD, 10 runs (288 atoms): 919 to 1,738 s each on 16 vCPUs (AMD EPYC, Intel Xeon).", "r²SCAN relaxation of the stack in the DFT code, 10 runs (378 atoms): 528 to 1,301 s each on 16 vCPUs (AMD EPYC, Intel Xeon)."]}